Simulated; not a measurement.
{"material": "Hf₅Si₃ on GaAs(001)", "family": "metallic compounds on III–V and II–VI semiconductors", "design": {"semiconductor": "GaAs", "face": "(001)", "contact": "Hf5Si3"}, "name": "Hf₅Si₃ on GaAs(001)", "semiconductor": "GaAs", "semiconductor_face": "(001)", "contact": "Hf5Si3", "contact_structure": "Mn₅Si₃ type", "contact_space_group": "P6_3/mcm", "spin": "none, so any magnetic order is left out", "terminating_element": null, "segregated_element": null, "method": "Periodic cells of alternating semiconductor and contact, each with two interfaces and its own orientation of the contact, which takes the strain. The learned potential PET-MAD chose each cell's endings and arrangement. Our DFT code then relaxed all but the semiconductor's middle in r²SCAN (PAW, 480 eV). A barrier joins r²SCAN's Fermi level to the bulk's HSE06 band edges through the electrostatic potential in that middle, with spin–orbit coupling in the valence edge. It and the interface energy are means of the cell's two interfaces. The interface energy is against the bulk semiconductor and the strained contact, whose strain energy is the learned potential's, at the chemical potentials given, which are in the middle of any range that is left free, and against the pure element for any added atoms. That with no reservoir has each cell at the potentials that favour it least, of those that the two crystals allow. A relaxation has settled once its forces are under 0.12 eV/Å and the next step promises under 0.03 eV, or once they are under 0.35 eV/Å and two steps have gained under 0.03 eV.", "check_against_measurements": {"summary": "This method failed its comparison with measurements on such contacts. Against 47 published barriers of cleanly laid contacts on III–V crystals, nearly all pure metals and two on an antimony-covered face, it was 0.30 eV off (root mean square), and 0.19 eV too low on average. The difference between two contacts on one crystal was 0.22 eV off, which is worse than the 0.17 eV of predicting none, though the difference between two semiconductors under one metal did beat that. These compounds, the ordered alloys and interface energies are unchecked. So these values are this method's, and aren't known to be a real contact's.", "properties": {}}, "notes": ["arsenic's chemical potential is against its layers as r²SCAN relaxed them, which lie much further apart than in grey arsenic", "every interface is clean and at 0 K; the search lets the outer 3 to 4 Å of each crystal mix, which for a reactive metal can take up most or all of the contact, as that may be only 11 Å thick", "the search is short and can miss the lowest arrangement, and the barriers have no image lowering or band bending", "the k-mesh is shifted to leave out the zone's centre, so states at a band's very edge aren't sampled; a negative barrier means that the Fermi level lies in the band, and its size is rough", "VASP supplied the band edges' small steps from the k-mesh to the true extrema, and the spin–orbit shift"], "caution": "Some of these results are doubtful; see the notes after them.", "electron_barrier_eV": 0.63, "hole_barrier_eV": 0.6, "hse06_band_gap_eV": 1.23, "interface_energy_J_per_m2": 0.44, "interface_energy_with_no_reservoir_J_per_m2": 1.19, "values_are": "means over the cells", "cells_without_a_result": 0, "barrier_standard_error_eV": 0.16, "barrier_standard_error_is": "from the difference between a cell's two interfaces", "chemical_potentials_against_the_elements_eV": {"Ga": -0.45, "As": -0.45, "Hf": -0.63, "Si": -1.05}, "cells": [{"contact_face": "(11-21)", "contact_strains_percent": [-6.0, -6.9], "area_angstrom2": 80.4, "formula": "As44Ga40Hf39Si18", "electron_barrier_eV": 0.63, "hole_barrier_eV": 0.6, "interface_energy_J_per_m2": 0.44, "rough_electron_barriers_at_the_semiconductors_upper_and_lower_faces_from_the_field_in_its_middle_eV": [0.47, 0.79], "k_mesh": [4, 4, 1], "largest_force_eV_per_angstrom": 0.054, "relaxation_settled": true, "thickest_mixed_layer_angstrom": 1.7, "contact_atoms": 57, "contact_atoms_over_3.6_angstrom_from_the_semiconductors": 31, "structure_from_the_learned_potential": {"lattice_angstrom": [[4.01, 8.019, 0.0], [-8.019, 4.01, 0.0], [0.106, -4.905, 35.897]], "species": ["Si", "Si", "Si", "Hf", "Hf", "Si", "Si", "Si", "Hf", "Hf", "Hf", "Hf", "Hf", "Hf", "Hf", "Hf", "As", "As", "As", "As", "As", "Ga", "Ga", "Ga", "Ga", "Ga", "As", "As", "As", "As", "As", "Ga", "Ga", "Ga", "Ga", "Ga", "As", "As", "As", "As", "As", "Ga", "Ga", "Ga", "Ga", "Ga", "As", "As", "As", "As", "As", "Ga", "Ga", "Ga", "Ga", "Ga", "As", "As", "As", "As", "As", "Ga", "Ga", "Ga", "Ga", "Ga", "As", "As", "As", "As", "As", "Ga", "Ga", "Ga", "Ga", "Ga", "As", "As", "As", "As", "As", "Ga", "Ga", "Ga", "Ga", "Ga", "As", "As", "As", "As", "As", "Ga", "Ga", "Ga", "Ga", "Hf", "Ga", "As", "As", "As", "As", "Hf", "Hf", "Hf", "Hf", "Hf", "Hf", "Hf", "Hf", "Si", "Si", "Si", "Hf", "Hf", "Si", "Si", "Si", "Hf", "Hf", "Hf", "Hf", "Hf", "Hf", "Hf", "Hf", "Si", "Si", "Si", "Hf", "Hf", "Si", "Si", "Si", "Hf", "Hf", "Hf", "Hf", "Hf", "Hf", "Hf", "Hf"], "cartesian_positions_angstrom": [[-5.978, 6.803, -14.78], [-1.095, 8.466, -14.774], [-2.682, 5.025, -14.47], [-0.184, 4.111, -14.532], [-4.095, 2.818, -14.494], [-1.624, 1.944, -14.334], [0.789, 6.635, -14.317], [-6.373, 4.251, -14.268], [3.228, 7.403, -14.256], [-5.625, 8.822, -12.998], [-2.532, 9.888, -12.872], [-1.356, 6.488, -12.774], [-4.604, 5.428, -12.663], [0.935, 8.67, -12.546], [0.27, 1.697, -12.45], [-2.144, 3.604, -11.988], [0.249, 4.362, -11.77], [-4.513, 2.833, -11.639], [-3.538, 7.693, -12.041], [-4.652, 11.106, -11.552], [-0.028, 7.241, -10.612], [-6.346, 5.83, -10.093], [-1.212, 1.658, -10.032], [-2.362, 10.106, -9.956], [-2.211, 6.027, -10.043], [1.921, 6.1, -9.677], [-1.976, 3.887, -8.754], [-5.994, 7.902, -8.626], [-6.05, 4.015, -8.465], [-2.129, 8.03, -8.534], [2.129, 8.087, -8.276], [0.001, 4.023, -7.217], [-3.953, 3.948, -7.207], [-4.082, 7.998, -7.063], [-0.054, 8.052, -7.093], [-7.931, 4.016, -6.912], [-4.014, 2.02, -5.676], [-4.0, 5.954, -5.712], [-4.012, 9.984, -5.621], [0.008, 2.079, -5.656], [-0.01, 6.003, -5.722], [2.005, 6.015, -4.253], [-2.005, 2.005, -4.253], [-2.005, 6.015, -4.253], [-2.005, 10.024, -4.253], [-6.015, 6.015, -4.253], [2.005, 8.019, -2.835], [-2.005, 4.01, -2.835], [-2.005, 8.019, -2.835], [-6.015, 4.01, -2.835], [2.005, 4.01, -2.835], [-4.01, 8.019, -1.418], [4.01, 8.019, -1.418], [0.0, 4.01, -1.418], [0.0, 8.019, -1.418], [-4.01, 4.01, -1.418], [-4.01, 10.024, 0.0], [0.0, 2.005, 0.0], [0.0, 6.015, 0.0], [-4.01, 2.005, 0.0], [-4.01, 6.015, 0.0], [-2.005, 6.015, 1.418], [-2.005, 10.024, 1.418], [-6.015, 6.015, 1.418], [2.005, 6.015, 1.418], [-2.005, 2.005, 1.418], [-2.005, 8.019, 2.835], [-6.015, 4.01, 2.835], [2.005, 4.01, 2.835], [2.005, 8.019, 2.835], [-2.005, 4.01, 2.835], [0.0, 4.01, 4.253], [0.0, 8.019, 4.253], [-4.01, 4.01, 4.253], [-4.01, 8.019, 4.253], [0.0, 0.0, 4.253], [0.008, 6.032, 5.672], [-3.967, 1.992, 5.683], [-4.043, 6.005, 5.702], [-4.026, 10.02, 5.667], [0.006, 2.009, 5.684], [-1.994, 9.992, 7.017], [-2.001, 5.944, 7.052], [-1.969, 2.028, 7.131], [1.999, 5.99, 7.111], [-6.046, 6.04, 7.155], [-2.184, 7.968, 8.43], [2.358, 8.014, 8.494], [1.75, 4.037, 8.581], [-2.132, 4.057, 8.575], [-5.992, 3.91, 8.608], [0.5, 8.153, 9.99], [-4.295, 8.269, 10.006], [-4.088, 4.635, 10.099], [-0.301, 4.2, 10.165], [-1.692, 9.716, 10.274], [-3.908, 11.56, 10.347], [-3.298, 2.424, 11.47], [1.749, 6.814, 11.754], [-7.08, 5.748, 11.673], [-2.228, 7.257, 11.856], [-4.682, 6.49, 12.251], [-3.826, 9.513, 12.517], [0.822, 4.333, 12.672], [-2.294, 4.598, 12.783], [-5.449, 3.535, 12.841], [-1.294, 1.327, 12.956], [-0.271, 8.396, 13.026], [1.912, 6.732, 14.405], [-3.652, 11.506, 14.338], [-0.521, 5.872, 14.355], [-5.231, 8.171, 14.432], [-6.695, 5.971, 14.571], [-2.771, 7.303, 14.602], [-4.187, 5.04, 14.591], [-0.924, 3.26, 14.837], [-1.742, 9.669, 14.928], [-3.354, 2.51, 15.537], [3.002, 8.644, 16.341], [-0.081, 7.589, 16.362], [-2.118, 5.208, 16.329], [-5.972, 3.938, 16.324], [0.974, 4.578, 16.372], [-4.075, 9.594, 16.397], [-4.714, 6.587, 16.965], [-2.434, 7.566, 17.564], [0.888, 2.005, 17.558], [-3.858, 4.02, 17.925], [-1.345, 3.287, 18.017], [-1.422, 9.94, 18.0], [1.094, 9.205, 18.066], [-0.328, 5.658, 18.444], [-3.656, 11.236, 18.446], [1.955, 6.63, 19.018], [-3.744, 8.626, 19.61], [1.308, 3.65, 19.604], [-0.839, 1.272, 19.678], [-0.619, 8.019, 19.683], [-5.75, 4.618, 19.62], [-2.691, 5.62, 19.659], [-3.421, 2.704, 20.609]]}, "structure_relaxed_in_r2scan": {"lattice_angstrom": [[4.01, 8.019, 0.0], [-8.019, 4.01, 0.0], [0.118, -4.936, 35.906]], "species": ["Si", "Si", "Si", "Hf", "Hf", "Si", "Si", "Si", "Hf", "Hf", "Hf", "Hf", "Hf", "Hf", "Hf", "Hf", "As", "As", "As", "As", "As", "Ga", "Ga", "Ga", "Ga", "Ga", "As", "As", "As", "As", "As", "Ga", "Ga", "Ga", "Ga", "Ga", "As", "As", "As", "As", "As", "Ga", "Ga", "Ga", "Ga", "Ga", "As", "As", "As", "As", "As", "Ga", "Ga", "Ga", "Ga", "Ga", "As", "As", "As", "As", "As", "Ga", "Ga", "Ga", "Ga", "Ga", "As", "As", "As", "As", "As", "Ga", "Ga", "Ga", "Ga", "Ga", "As", "As", "As", "As", "As", "Ga", "Ga", "Ga", "Ga", "Ga", "As", "As", "As", "As", "As", "Ga", "Ga", "Ga", "Ga", "Hf", "Ga", "As", "As", "As", "As", "Hf", "Hf", "Hf", "Hf", "Hf", "Hf", "Hf", "Hf", "Si", "Si", "Si", "Hf", "Hf", "Si", "Si", "Si", "Hf", "Hf", "Hf", "Hf", "Hf", "Hf", "Hf", "Hf", "Si", "Si", "Si", "Hf", "Hf", "Si", "Si", "Si", "Hf", "Hf", "Hf", "Hf", "Hf", "Hf", "Hf", "Hf"], "cartesian_positions_angstrom": [[-5.983, 6.812, -14.755], [-1.09, 8.458, -14.737], [-2.686, 5.016, -14.456], [-0.192, 4.129, -14.512], [-4.107, 2.833, -14.474], [-1.629, 1.971, -14.358], [0.772, 6.678, -14.332], [-6.393, 4.29, -14.258], [3.207, 7.455, -14.266], [-5.671, 8.885, -13.006], [-2.539, 9.94, -12.87], [-1.366, 6.502, -12.771], [-4.621, 5.426, -12.62], [0.916, 8.669, -12.549], [0.222, 1.662, -12.415], [-2.156, 3.624, -11.988], [0.236, 4.355, -11.743], [-4.52, 2.833, -11.61], [-3.564, 7.724, -12.14], [-4.67, 11.11, -11.555], [-0.026, 7.201, -10.623], [-6.396, 5.837, -10.056], [-1.217, 1.706, -9.999], [-2.405, 10.073, -9.953], [-2.206, 5.977, -10.044], [1.948, 6.108, -9.643], [-1.962, 3.879, -8.704], [-5.986, 7.903, -8.593], [-6.051, 3.984, -8.457], [-2.139, 8.017, -8.533], [2.114, 8.109, -8.269], [0.017, 4.03, -7.189], [-3.955, 3.948, -7.197], [-4.075, 7.987, -7.047], [-0.06, 8.062, -7.095], [-7.94, 4.013, -6.912], [-4.017, 2.023, -5.668], [-4.002, 5.95, -5.698], [-4.013, 9.981, -5.616], [0.014, 2.075, -5.646], [-0.012, 6.017, -5.71], [2.005, 6.015, -4.253], [-2.005, 2.005, -4.253], [-2.005, 6.015, -4.253], [-2.005, 10.024, -4.253], [-6.015, 6.015, -4.253], [2.005, 8.019, -2.835], [-2.005, 4.01, -2.835], [-2.005, 8.019, -2.835], [-6.015, 4.01, -2.835], [2.005, 4.01, -2.835], [-4.01, 8.019, -1.418], [4.01, 8.019, -1.418], [0.0, 4.01, -1.418], [0.0, 8.019, -1.418], [-4.01, 4.01, -1.418], [-4.01, 10.024, 0.0], [0.0, 2.005, 0.0], [0.0, 6.015, 0.0], [-4.01, 2.005, 0.0], [-4.01, 6.015, 0.0], [-2.005, 6.015, 1.418], [-2.005, 10.024, 1.418], [-6.015, 6.015, 1.418], [2.005, 6.015, 1.418], [-2.005, 2.005, 1.418], [-2.005, 8.019, 2.835], [-6.015, 4.01, 2.835], [2.005, 4.01, 2.835], [2.005, 8.019, 2.835], [-2.005, 4.01, 2.835], [0.0, 4.01, 4.253], [0.0, 8.019, 4.253], [-4.01, 4.01, 4.253], [-4.01, 8.019, 4.253], [0.0, 0.0, 4.253], [0.012, 6.033, 5.652], [-3.967, 1.995, 5.684], [-4.05, 6.004, 5.69], [-4.017, 10.025, 5.661], [-0.02, 2.014, 5.674], [-1.987, 10.009, 7.03], [-1.998, 5.922, 7.021], [-1.981, 2.038, 7.159], [2.002, 6.015, 7.087], [-6.074, 6.041, 7.129], [-2.159, 7.95, 8.394], [2.369, 8.017, 8.499], [1.772, 4.052, 8.52], [-2.14, 4.084, 8.598], [-5.96, 3.921, 8.619], [0.498, 8.128, 9.989], [-4.283, 8.059, 9.955], [-4.076, 4.918, 10.045], [-0.229, 4.253, 10.115], [-1.709, 9.675, 10.23], [-3.888, 11.53, 10.346], [-3.312, 2.392, 11.48], [1.75, 6.814, 11.75], [-7.089, 5.711, 11.717], [-2.222, 7.238, 11.88], [-4.679, 6.496, 12.258], [-3.843, 9.529, 12.474], [0.842, 4.331, 12.652], [-2.3, 4.582, 12.772], [-5.402, 3.525, 12.802], [-1.334, 1.336, 12.988], [-0.266, 8.375, 13.016], [1.942, 6.674, 14.384], [-3.63, 11.486, 14.33], [-0.512, 5.846, 14.363], [-5.215, 8.156, 14.456], [-6.696, 5.972, 14.558], [-2.76, 7.294, 14.608], [-4.189, 5.047, 14.596], [-0.935, 3.274, 14.838], [-1.732, 9.678, 14.903], [-3.353, 2.512, 15.569], [3.017, 8.661, 16.3], [-0.082, 7.586, 16.338], [-2.149, 5.19, 16.324], [-5.93, 3.943, 16.305], [0.971, 4.562, 16.375], [-4.05, 9.588, 16.382], [-4.716, 6.602, 17.016], [-2.392, 7.518, 17.612], [0.89, 1.957, 17.592], [-3.85, 4.017, 17.988], [-1.348, 3.272, 18.015], [-1.409, 9.93, 17.998], [1.103, 9.186, 18.045], [-0.342, 5.678, 18.416], [-3.65, 11.265, 18.41], [1.965, 6.6, 18.998], [-3.727, 8.623, 19.619], [1.283, 3.638, 19.616], [-0.882, 1.25, 19.715], [-0.579, 8.03, 19.728], [-5.762, 4.598, 19.651], [-2.643, 5.592, 19.71], [-3.431, 2.72, 20.667]]}}], "notes_on_the_results": {"notes": ["in cell 1 the two interfaces together are rich in the semiconductor's anions, as the search could choose among a face's endings and add atoms; a real contact with fewer to draw on could have another barrier", "in its cell the two crystals have mixed, so the interface isn't abrupt: the barrier there is that of the mixed layer found, and not of the contact's own crystal and face, and the interface energy includes the heat of that reaction, as far as this thin cell and short search let it go", "the search could add or remove atoms at the chemical potentials given, as if from a reservoir, and the interface energy includes what that gained; had the two crystals been their only source, with pure elements left over, the same cells would give 1.19 J/m², or less if those elements reacted in turn", "the calculated gap is 0.2 to 0.4 eV narrower than the measured one"]}, "run_times": ["structure search with the learned potential PET-MAD (141 atoms): 958 s on 16 vCPUs (AMD EPYC).", "r²SCAN relaxation in our DFT code (141 atoms): 302 s on 16 vCPUs (AMD EPYC).", "r²SCAN single point in our DFT code (141 atoms): 689 s on 60 vCPUs (AMD EPYC)."]}